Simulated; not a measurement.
{"formula": "CrAu5", "space_group": "Cmmm", "property": "orbital make-up of the electronic states", "method": {"name": "r²SCAN, with Löwdin's projections of the states", "program": "our DFT code", "known_error": "In our tests on 61 crystals, our DFT code and VASP agreed within 0.05 eV on a centre and 1 point on a share nine times in ten, but another choice of orbitals often changes a share by 10 to 60% of itself, and typically moves a centre by 0.1 eV, or by 0.3 for an early metal's d and 0.7 for a metal's p."}, "notes": ["Our DFT code projects the states on free atoms' orbitals, made orthogonal by Löwdin's method, and our own script averages over energy, so counts and shares are approximate.", "A shell's centre is the mean energy of the middle 80% of its filled states, over all its element's atoms, and its marks are the means around their 10% and 90% points. Its count includes its share of the bonds, so a formally empty shell has one too.", "Energies are from the Fermi level, and states are counted down to −12 eV, or −17 for Cr 3d. A shell may have gaps between its marks, so its centre is a mean and needn't be a level. Weight in a distant band can pull a mark far out, and the centre too.", "Densities of states are of both spins, and are converged to about 5%, except beside narrow peaks and in dips. Those at the Fermi level are averaged over about 0.1 eV, so beside a steep edge they take in its tail.", "These states are calculated without spin–orbit coupling, which would split Au 5d.", "The remaining notes are on the crystal's structure and ground state.", "r²SCAN puts the magnetic metals Cr, Fe and Co too low in energy beside many of their compounds, so one that has been made can seem unstable, most of all where that element is among its competing phases.", "r²SCAN can give a metal moments that are too large, or that the real one lacks, and can choose the wrong order."], "caution": "Some of these results are doubtful; see the notes after them.", "structure": {"cell": {"a": 4.147, "b": 12.376, "c": 4.02}, "sites": [["Cr", "2a", 0, 0, 0], ["Au", "2c", 0.5, 0, 0.5], ["Au", "4i", 0, 0.3366, 0], ["Au", "4j", 0, 0.1636, 0.5]], "relaxed_in": "r²SCAN", "starting_structure": "a calculated one from the Alexandria database"}, "values": {"filled_shells": {"Cr 3d": {"electrons_per_atom": 5.0, "centre_eV": -1.49, "lower_mark_eV": -4.8, "upper_mark_eV": -0.6}, "Au 5d": {"electrons_per_atom": 9.7, "centre_eV": -4.49, "lower_mark_eV": -6.4, "upper_mark_eV": -2.5}}, "states_at_the_fermi_level_per_eV_per_atom": 0.25, "mean_states_per_eV_per_atom_in_ranges_from_the_fermi_level": {"−1.5 to 0 eV": 0.68, "−0.3 to 0 eV": 0.29, "0 to 0.3 eV": 0.26, "0 to 1.5 eV": 0.3}, "shares_at_the_fermi_level_percent": {"Au 5d": 22, "Cr 3d": 19, "the rest": 59}, "states_at_the_fermi_level_per_eV_per_atom_of_its_element": {"Cr 3d": 0.29, "Au 5d": 0.066}}, "ground_state": {"method": "r²SCAN", "program": "our DFT code", "energy_above_hull_meV_per_atom": 10, "magnetic_order": "antiferromagnetic"}, "notes_on_the_results": {"notes": ["Within 1.5 eV of the Fermi level the density of states, per eV and atom and averaged over about 0.1 eV, is highest (1.21) at −0.80 eV. It stays above half of that from −1.28 to −0.53 eV. Within 1.5 eV of the Fermi level it is lowest (0.25) at +0.05 eV.", "The rest of the states lies in shells that aren't named, such as most elements' outer s, or in no orbital, as between the atoms. At the Fermi level it is so large that the named shells are a poor description. Most metals' empty p shells aren't projected on, so their neighbours' counts and shares take in part of that weight."]}, "run_times": {"this_property": ["Our DFT code, r²SCAN single point with density of states (12 atoms, 243 k-points, 1,536-point k-mesh for the density of states, spin-polarised): 45 s on 16 vCPUs (AMD EPYC)."]}}